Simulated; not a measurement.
{"formula": "Ho4NiB14", "space_group": "P4/mnc", "property": "relaxed structure and formation energy", "method": {"name": "r²SCAN", "program": "our DFT code", "known_error": "On compounds of trivalent lanthanides with 4f in the core in our tests, it missed measured volumes by 1.5% and five formation enthalpies by 0.1 eV per atom on average. Its competing phases and elements may have used one too. Put on one zero, their energies agreed within 0.13 meV per atom in nine of ten, but about one magnetic run in fifty ended in another state."}, "notes": ["A learned potential took the relaxation's first steps, and DFT finished it. No distortion of lower symmetry was looked for, except any that an order of spins or orbitals brings, so the crystal may be unstable against one.", "The hull is built from a list of measured and predicted phases of these elements, in the same method. Most of those were relaxed by a learned potential and then loosely by DFT, which in a few left the potential's cell as it was.", "The states at the Fermi level are averaged over about 0.1 eV.", "A label such as B1 counts that element's sites, in the structure's order.", "Our list of phases has no other structure of this formula, so none was compared.", "Ho is calculated as trivalent, with its 4f electrons held in the core, so their moment and levels are left out. Its PAW file is pslibrary's, regenerated with an added f projector that was set by agreement with VASP.", "Holding 4f in the core leaves false steps in formation energy from one lanthanide to the next. The energy above the hull mostly cancels these steps. A frozen 4f shell overstates the lanthanides' contraction."], "values": {"formation_energy_eV_per_atom": -0.701, "energy_above_hull_meV_per_atom": 0, "band_gap_eV": 0.0, "states_at_fermi_level_per_eV_per_atom": 0.12, "unenhanced_sommerfeld_coefficient_mJ_per_K2_per_mol_of_atoms": 0.29, "density_g_per_cm3": 7.49, "volume_Å3_per_atom": 10.14, "magnetic_order_without_4f_moments": "none", "dimensions_of_bonding": 3, "is_polar": false, "nearest_neighbours_Å": {"B–B": 1.66, "Ni–B": 2.15, "Ho–B": 2.65}, "neighbours": {"Ho": "16 B at 2.65 to 2.99 Å, 1 Ni at 2.76 Å and 5 Ho (2 at 3.56, 1 at 3.70 and 2 at 3.73 Å)", "Ni": "8 B at 2.15 Å and 4 Ho at 2.76 Å [2 more B at 2.89 Å]", "B1": "5 B (1 at 1.66 and 4 at 1.74 Å) and 4 Ho at 2.65 Å", "B2": "3 B (2 at 1.74 and 1 at 1.82 Å) and 6 Ho (2 at 2.73, 2 at 2.82 and 2 at 2.99 Å)", "B3": "4 B (2 at 1.74 and 2 at 1.82 Å), 1 Ni at 2.15 Å and 4 Ho at 2.65 to 2.77 Å"}, "lowest_mixture_of_other_formulas": [{"formula": "HoB4", "space_group": "P4/mbm", "share_of_atoms": 0.643, "formation_energy_eV_per_atom": -0.671, "structure_is_from": "the Materials Project"}, {"formula": "Ho2Ni3B6", "space_group": "Cmmm", "share_of_atoms": 0.193, "formation_energy_eV_per_atom": -0.638, "structure_is_from": "the Materials Project"}, {"formula": "Ho2B5", "space_group": "P2_1/c", "share_of_atoms": 0.164, "formation_energy_eV_per_atom": -0.688, "structure_is_by_analogy": true}], "energy_above_that_mixture_meV_per_atom": -34}, "measured": ["Measured at 300 K: a = 7.210 Å and c = 7.459 Å (Zeitschrift für Kristallographie - New Crystal Structures 216, 175, 2001; COD 8100980). The relaxed volume is 0.6% smaller. In the measured cell, the relaxed fractional coordinates put every atom within 0.03 Å of its measured place.", "Measured: volume 10.20 Å³/atom (300 K, diffraction)."], "structure": {"cell": {"a": 7.195, "c": 7.445}, "sites": [["Ho", "8h", 0.1938, 0.3313, 0], ["Ni", "2a", 0, 0, 0], ["B", "4e", 0, 0, 0.3887], ["B", "8g", 0.0892, 0.5892, 0.25], ["B", "16i", 0.0391, 0.8256, 0.2314]], "relaxed_in": "r²SCAN", "before_relaxation": {"source": "a measured one from the Crystallography Open Database", "space_group": "P4/mnc", "cell": {"a": 7.21, "c": 7.459}, "sites": [["Ho", "8h", 0.1939, 0.3317, 0], ["Ni", "2a", 0, 0, 0], ["B", "4e", 0, 0, 0.386], ["B", "8g", 0.089, 0.589, 0.25], ["B", "16i", 0.042, 0.825, 0.234]]}}, "notes_on_the_results": {"notes": ["The formation energy is relative to hcp Ho (taken without spin, though weak 5d moments would lower that metal by about 20 meV per atom in r²SCAN with 4f frozen), ferromagnetic fcc Ni and α-rhombohedral B.", "The relaxed crystal is itself among the listed phases, one from the Materials Project, and the Materials Project or the COD lists a sample in its space group.", "No lower state came from starting with parallel or opposed spins.", "It has no gap, as the valence and conduction bands overlap, by at least 0.33 eV."]}, "run_times": {"relaxation_and_ground_state": ["The learned potential PET-OMat, first guess at the structure, which DFT may not use (38 atoms): 11 s on 4 vCPUs (AMD EPYC).", "Our DFT code, r²SCAN single point (38 atoms, 36 k-points, spin-polarised): 36 s on 4 vCPUs (AMD EPYC).", "Our DFT code, r²SCAN single point, 11 runs: from 9 s (38 atoms, 128 k-points, light settings) to 59 s (76 atoms, 75 k-points, spin-polarised, light settings) on 16 vCPUs (AMD EPYC), summing to 4.5 min.", "Our DFT code, r²SCAN relaxation (38 atoms, 96 k-points, 6 steps): 15 s on 16 vCPUs (AMD EPYC).", "Our DFT code, r²SCAN single point with band energies, 4 runs (38 atoms, 128 k-points): from 13 s (bands at 13 k-points) to 32 s (bands at 211 k-points) on 16 vCPUs (AMD EPYC), summing to 85 s.", "Together these used 1.7 vCPU-hours."]}}